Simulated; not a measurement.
{"formula": "As2Te3", "space_group": "C2/m", "property": "relaxed structure and ground state", "method": {"name": "PBEsol", "program": "dft", "in_general": "The crystal is relaxed with density functional theory in a plane-wave PAW code, using PBEsol, a GGA functional, with spin. DFT starts from a learned potential's guess (PET-MAD or PET-OMat) where that lies near the starting structure, and from the starting structure too where the guess goes far. A few collinear magnetic orders are tried wherever a moment survives, and the relaxation keeps the starting symmetry unless such an order lowers it. All this is at 0 K, for perfectly ordered crystals, without zero-point energy, spin–orbit coupling, a Hubbard U or long-range dispersion forces.", "caveats": ["Spin–orbit coupling, which is left out, may narrow or close this gap. In our tests on 257 tellurides, pooled over methods from PBE and r²SCAN to hybrids and G₀W₀, it took 0.2 eV off the gap in the median, and up to 0.6."]}, "structure": {"cell": {"a": 14.144, "b": 4.024, "c": 9.757, "beta": 96.15}, "sites": [["As", "4i", 0.1152, 0, 0.4471], ["As", "4i", 0.2991, 0, 0.8583], ["Te", "4i", 0.1236, 0, 0.9623], ["Te", "4i", 0.2816, 0, 0.3408], ["Te", "4i", 0.4705, 0, 0.7149]], "relaxed_in": "PBEsol", "starting_structure": "a measured one from the Crystallography Open Database", "before_relaxation": {"space_group": "C2/m", "cell": {"a": 14.337, "b": 4.015, "c": 9.887, "beta": 95.06}, "sites": [["As", "4i", 0.1129, 0, 0.4404], ["As", "4i", 0.299, 0, 0.8592], ["Te", "4i", 0.1253, 0, 0.9637], ["Te", "4i", 0.278, 0, 0.3406], ["Te", "4i", 0.4711, 0, 0.7116]]}}, "values": {"volume_Å3_per_atom": 27.61, "density_g_per_cm3": 6.41, "formation_energy_eV_per_atom": -0.014, "band_gap_eV": 0.22, "least_direct_gap_eV": 0.43, "magnetic_order": "none"}, "measured": ["Measured at 300 K: a = 14.337 Å, b = 4.015 Å, c = 9.887 Å and β = 95.06° (Morin et al., Inorganic Chemistry 54, 9936, 2015; COD 9017478). The relaxed volume is 2.6% smaller. In the measured cell, the relaxed fractional coordinates put every atom within 0.08 Å of its measured place."], "notes_on_the_results": {"notes": ["Relaxed As₂Te₃: space group C2/m, 10 atoms in the primitive cell, 27.61 Å³ per atom, 6.41 g/cm³", "Neighbours: As1 has 5 Te (1 at 2.67, 2 at 2.76 and 2 at 3.13 Å). As2 has 6 Te at 2.78 to 2.94 Å. Te1 has 3 As (1 at 2.78 and 2 at 2.81 Å). Te2 has 5 As (1 at 2.67, 2 at 2.94 and 2 at 3.13 Å). Te3 has 3 As (2 at 2.76 and 1 at 2.93 Å).", "The strongest bonds, judged by their lengths, form chains, and the shortest contact between those is As–Te at 3.13 Å.", "DFT ends in this structure both from the starting structure and from a learned potential's guess.", "Formation energy: −0.014 eV per atom, from grey As (space group R-3m) and trigonal Te (space group P3_121).", "Magnetism: no moments survive from a start with parallel spins.", "Band gap (PBEsol): 0.22 eV, indirect, from a point near k = (0.04, 0, −0.33) to the zone-boundary point k = (1, 0, 0). The least direct gap is 0.43 eV, at a point near k = (0.09, 0, 0.28). Spin–orbit coupling, which is left out, may narrow or close this gap. In our tests on 257 tellurides, pooled over methods from PBE and r²SCAN to hybrids and G₀W₀, it took 0.2 eV off the gap in the median, and up to 0.6. Here k is in the reciprocal axes of the conventional cell."]}, "run_times": {"this_calculation": ["PBEsol single point, 4 runs (10 atoms): from 5 s (48 k-points, light settings) to 13 s (40 k-points, spin-polarised) on 4 vCPUs, summing to 32 s.", "PBEsol relaxation, 2 runs (10 atoms): 14 s (144 k-points, 5 steps) and 31 s (81 k-points, 10 steps) on 16 vCPUs.", "PBEsol relaxation, 3 runs (10 atoms): from 10 s (40 k-points, 5 steps) to 19 s (80 k-points, 8 steps) on 4 vCPUs (AMD EPYC), summing to 41 s.", "PBEsol single point with band energies (10 atoms, 96 k-points, bands at 140 k-points): 19 s on 16 vCPUs (AMD EPYC).", "PBEsol single point with band energies, 5 runs (10 atoms, 96 k-points): from 7 s (bands at 20 k-points) to 12 s (bands at 50 k-points) on 4 vCPUs (AMD EPYC), summing to 45 s.", "Together these used 25 vCPU-minutes."]}}